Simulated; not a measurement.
{"step": "MoOF4* → MoOF3* + F*", "covered_by": "B*, 26 in the cell, or 23.2 a nm²", "face": "Mo(110)", "about": "Part of a network of reactions for the thermal atomic layer deposition of Mo on itself. The slab was cut from the crystal at rev-vdW-DF2's lattice (a = 3.149 Å), and is 6.7 Å thick, with its lowest 50% of atoms held. In rev-vdW-DF2's tests of this slab with Cl, CO and an adatom, a finer k-mesh than the energies' moved an energy of adsorption by up to 0.03 eV (1.5%), a wider cell (where the site was the same) by 0.02 eV (0.8%), and more held layers by 0.02 eV (0.9%), where the percentages are of those energies' mean size. ", "method": "Plane-wave PAW DFT in our DFT code. rev-vdW-DF2 made the structures and vibrations, from starts that learned potentials proposed, and r²SCAN+rVV10, optB88-vdW and RPBE are single points on those structures. optB88-vdW is close kin to rev-vdW-DF2, so their agreement shows little. RPBE has no dispersion, so it binds large fragments too weakly, to the slab and to each other. A star marks what is adsorbed. Energies are electronic, with no zero-point energy unless they say so. PET-MAD ran with D3 dispersion. The slab is Mo64, with its lowest 32 atoms held, in a cell of 1.12 nm² by 27.5 Å, with a dipole correction. Its k-mesh is 2×2 shifted for structures and 3×3 for energies, which are extrapolated from a Gaussian smearing of 0.2 eV. Each energy had a search for lower electronic states. rev-vdW-DF2's also tested for a magnet, and the other methods have spin only where it found one. In a bond or a structure the slab's atoms are marked (s) and the layer's (l), and z is from the slab's highest atom under the layer alone. Atoms count as bonded within 1.22 times the sum of their covalent radii plus 0.1 Å, and hollows of different stacking aren't told apart. Wavenumbers are with the slab held still, so by the reduced mass the stretch of a bond to one of its atoms is too low, by up to about half where that atom is much the lighter. The layer is held still too, so the stretch of a heavy atom's bond to one of its light atoms can be several times too low. The layer serves as the surface. Its atoms stay near their places in the lowest arrangement found in which all touch the slab, and none of the slab's moves by over about 1.8 Å. Each energy is taken against that layer alone. Whatever the equation names is added to the whole layer. Whether such a layer would form, or last at a process's temperature, isn't tested here. Each reactant and product is at its lowest found, in a cell of its own with the whole layer. But MoOF4* was sought by landing the free molecule, so a lower form may lie behind a barrier. A path may pass through such a form, and the values still count from the given one.", "the_layer_alone_in_rev-vdW-DF2": {"copies_by_their_bonds": {"B to 3 Mo": 22, "B to 4 Mo": 4}, "contacts_of_bonding_length_between_copies": {"B–B": 40}}, "search": "The learned potential PET-MAD began 18 scans and 40 guesses with the bonds half made, and refined the lowest. DFT tried 2 of its lowest paths, and a lower one may exist. Moves between sites are taken to be faster than the step.", "known_errors": ["Against 15 barriers of small molecules on Ru, Rh, Ir and NiAl, derived from measurements (three are those of functionals that match molecular beams, one of them RPBE), the mean absolute error was 0.41 eV (46% of the mean size) in rev-vdW-DF2, 0.50 (55%) in r²SCAN+rVV10, 0.35 (39%) in optB88-vdW and 0.16 (18%) in RPBE. On average rev-vdW-DF2 put the 7 from the gas 0.56 eV (77%) too low, the 5 splittings on the surface 0.29 eV (31%) too low and the 3 recombinations 0.28 eV (22%) too high. In rev-vdW-DF2, 29 differences between them of over 0.2 eV (0.87 on average) were 58% off, and 86% had the right sign. So rev-vdW-DF2 missed our pass mark (0.2 eV and 25%, with differences under 50% off and 85% right in sign). RPBE met it. Trends between faces are barely tested. No measured case had a halogen, a precursor or a large ligand, or was on Mo or a silicide.", "In all 26 whole reactions that were checked against tabulated enthalpies (of metal halides, carbonyls and RuO₄), all four methods put the way from the gaseous precursor to the film too far uphill, by a mean 1.6 to 1.9 eV a molecule (47% to 57% of the mean size). Their spread doesn't show this error, and how it's shared among the steps is unknown.", "That check is of clean faces. Among spectators only two values were checked, water's binding among O on Ru and CO's barrier to burning among O on Rh (with 0.44 of a layer, against the measured 0.5), and the mean absolute error was 0.18 eV (20% of the mean size) in rev-vdW-DF2, 0.33 (37%) in r²SCAN+rVV10, 0.18 (21%) in optB88-vdW and 0.27 (30%) in RPBE. These are too few for a pass.", "A lower arrangement may exist. A fragment that is no step's reactant has seldom had such a start.", "Of 161 random states and tops on covered faces, a search twice as long from another seed found one lower by over 0.1 eV for 29 (18%), by 1.12 eV at most, and only a higher one for 25. It found one for 1 of the 2 that had none.", "In 14 random cases with no spin in the narrower cells, VASP's r²SCAN+rVV10 gave the saddles' heights over their two ends within 0.008 eV of this program's on average (1.0% of their mean size), and 0.04 eV at worst."], "outcome": "The top is a saddle that was converged on DFT's forces, with a negative curvature along its mode. DFT relaxations from its two sides gave the structures before and after it. Those could stop at 0.05 eV/Å, so either may be a shelf and no true minimum. It's the highest point of a path of several stages, not all of which DFT followed. The reactants are still whole on both sides of this saddle, so it only changes how they're bound. ", "top_above_the_reactants_eV": {"covered": {"rev-vdW-DF2": 0.14, "r²SCAN+rVV10": 0.14, "optB88-vdW": 0.15, "RPBE": 0.22, "range": "0.08 eV, 49% of their mean size (0.01 eV without RPBE)"}, "clean": {"rev-vdW-DF2": 0.18, "r²SCAN+rVV10": 0.09, "optB88-vdW": 0.17, "RPBE": 0.37}}, "top_above_the_free_molecule_eV": {"covered": {"rev-vdW-DF2": -0.43, "r²SCAN+rVV10": -0.64, "optB88-vdW": -0.55, "RPBE": 0.27, "range": "0.91 eV, 193% of their mean size (0.21 eV without RPBE)", "signs": "differ, but only by RPBE's"}, "clean": {"rev-vdW-DF2": -3.43, "r²SCAN+rVV10": -4.1, "optB88-vdW": -3.53, "RPBE": -1.64}}, "rise_of_the_top_from_the_clean_face_eV": {"rev-vdW-DF2": 3.0, "r²SCAN+rVV10": 3.46, "optB88-vdW": 2.99, "RPBE": 1.9, "range": "1.56 eV, 55% of their mean size (0.47 eV without RPBE)", "signs": "agree"}, "rates": {"about": "By transition-state theory, at kT/h over the highest in free energy of the top and the two sides, with no tunnelling, diffusion or count of equivalent paths. Where two fragments meet, a constant is per site, and is to be multiplied by both coverages. The adsorbate's atoms vibrate harmonically on a rigid slab, with imaginary modes and those under 50 cm⁻¹ raised to that, which understates the entropy of what is loosely bound. They leave out the layer's own vibrations and the entropy of its arrangements. The products apart have no energy here, so no rise to them is counted.", "°C": [200, 300, 400], "forward": {"rev-vdW-DF2_zero_point_change_to_the_top_eV": 0.0, "rev-vdW-DF2_prefactor_over_the_top_at_300_°C_per_s": "1.6e+12", "log10_rate_constant_per_s": {"rev-vdW-DF2": [10.7, 11.0, 11.2], "r²SCAN+rVV10": [10.7, 11.0, 11.2], "optB88-vdW": [10.7, 10.9, 11.1], "RPBE": [9.9, 10.3, 10.6], "range": [0.8, 0.7, 0.6], "range_without_RPBE": [0.0, 0.1, 0.1]}}, "from_the_gas": {"about": "Of an ideal gas that is trapped at every collision, and then either leaves or takes this step, on 15 sites a nm².", "collisions_per_site_and_s_at_10_Pa": [5900.0, 5400.0, 4900.0], "log10_chance_per_collision": {"rev-vdW-DF2": [-0.3, -0.7, -1.1], "r²SCAN+rVV10": [0.0, 0.0, -0.1], "optB88-vdW": [0.0, -0.2, -0.4], "RPBE": [-7.5, -6.8, -6.3], "range": [7.5, 6.8, 6.2], "range_without_RPBE": [0.3, 0.7, 1.0]}}}, "in_rev-vdW-DF2": {"apart": {"MoOF4*": "F to 1 B", "F*": "F to 1 B"}, "along_the_path": {"before": {"eV_against_the_top_on_the_structures_mesh": -0.14, "parting_Mo1–F2_Å": 2.2, "bonded": "F to 1 B"}, "top": {"eV_against_the_top_on_the_structures_mesh": 0.0, "parting_Mo1–F2_Å": 2.28, "bonded": "F to 1 B"}, "after": {"eV_against_the_top_on_the_structures_mesh": -0.75, "parting_Mo1–F2_Å": 2.68, "bonded": "Mo to 1 B; F to 1 B"}}, "at_the_top": {"bonds_to_the_slab_Å": {"F2–B(l)": [1.43]}, "own_bonds_Å": {"Mo1–F2": 2.28, "Mo1–F3": 1.85, "Mo1–F4": 1.87, "Mo1–F5": 1.87, "Mo1–O6": 1.66}, "bader_charge_e": -0.61, "bader_charges_e": {"Mo1": 2.61, "F2": -0.83, "F3": -0.54, "F4": -0.58, "F5": -0.59, "O6": -0.68}, "work_function_eV": {"the_layer_alone": 5.95, "with_it": 6.15}, "moment_of_the_cell_μB": 0.62, "wavenumbers_cm-1": "48i 20 28 44 72 113 172 208 215 239 262 270 284 541 607 674 682 1033", "structure_Å": "Mo1 0.00 0.00 4.63; F2 1.21 0.46 2.74; F3 0.29 0.29 6.43; F4 1.37 -1.28 4.58; F5 -0.25 1.84 4.38; O6 -1.47 -0.78 4.59; B(l) 0.66 0.87 1.49"}}, "notes": ["MoOF4* is bound differently on the clean face (Mo to 4 Mo; F to 1 Mo (×3); O to 3 Mo), so the two faces' values are of unlike states.", "MoOF4* is taken as it lands from the gas, with no full bond from its Mo to the slab. A form with one may be much lower, and may be the one in which it lands on another face.", "The two faces' tops are bound in unlike ways, so their difference includes a change of path."], "doubts": ["Some of these results are doubtful; see the notes after them."], "notes_on_the_results": {"doubts": ["On PET-MAD 55 of 112 starts of MoOF4* on the clean face broke up, so it may split as it lands. Its state is only the lowest that stayed whole."]}, "run_times": ["a search for a fragment's layers with the learned potential PET-MAD (90 atoms): 1,291 s on 16 vCPUs (AMD EPYC).", "anneals by molecular dynamics, and relaxations with a learned potential, and not DFT (90 atoms): 108 s on one shared H100.", "relaxations with a learned potential, and not DFT (90 atoms): 1 s on one shared H100.", "rev-vdW-DF2 relaxation of a slab in our DFT code, 5 runs (90 atoms): 45 to 91 s each on 16 vCPUs (AMD EPYC).", "rev-vdW-DF2 single point on a slab in our DFT code, with a search for lower electronic states, 4 runs (90 to 96 atoms): 60 to 2,303 s each on 16 vCPUs (AMD EPYC, Intel Xeon).", "a search for a fragment's poses with the learned potential PET-MAD (96 atoms): 598 s on 16 vCPUs (Intel Xeon).", "a search for a step's saddles with the learned potential PET-MAD (96 atoms): 1,106 s on 16 vCPUs (AMD EPYC).", "rev-vdW-DF2 search for a saddle and its ends in our DFT code, with the learned potential PET-MAD choosing the steps (96 atoms): 11,034 s on 16 vCPUs (AMD EPYC).", "r²SCAN+rVV10 single point on a slab in our DFT code, with a search for lower electronic states, 2 runs (90 to 96 atoms): 189 to 1,178 s each on 16 vCPUs (AMD EPYC).", "optB88-vdW single point on a slab in our DFT code, with a search for lower electronic states, 2 runs (90 to 96 atoms): 83 to 690 s each on 16 vCPUs (AMD EPYC, Intel Xeon).", "RPBE single point on a slab in our DFT code, with a search for lower electronic states, 2 runs (90 to 96 atoms): 106 to 474 s each on 16 vCPUs (AMD EPYC, Intel Xeon).", "rev-vdW-DF2 force constants of an adsorbate by finite differences in our DFT code (96 atoms): 2,327 s on 16 vCPUs (Intel Xeon)."]}